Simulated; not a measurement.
{"material": "AlN with compensating vacancies on 4.17% of the cation sites and compensating vacancies on 4.17% of the N sites, stress-free", "series": ["AlN with n anion vacancies and n cation vacancies, in a cell of 48 formula units, stress-free: the number n changes", "Wurtzites with 2 anion vacancies and 2 cation vacancies, in a cell of 48 formula units, stress-free: the host changes"], "method": "Plane-wave PAW DFT in our DFT code, with static nuclei, in a neutral periodic cell of 48 formula units, Al46N46. Structures were searched with the learned potential PET-MAD, which also proposed the steps, and relaxed on r²SCAN+rVV10's forces at the k-point (¼, ¼, ¼). Values in r²SCAN, PBEsol and LDA are each relaxed again in that functional, on its own lattice, and HSE06's are single points on the r²SCAN+rVV10 structures. Energies, gaps and charges are taken on four k-points that include Γ, after a search for lower electronic states, which also tries spin in the main method, and in the others if the gap is narrow. A gap is between the last filled and the first empty level there, a defect's included. The smooth cutoff is centred at 570 eV, or 510 eV in HSE06. The cell's size and c/a are free, and it keeps its hexagonal shape. Coordinations are Hoppe's effective ones, with their weighted bond lengths. The dopants' and vacancies' sites aren't searched again in the reversed state, so it can differ in energy. Uniform reversal is a climbing elastic band on which the columns of atoms along c are held in step. The atoms are otherwise free. A barrier is its top over the starting state. That top wasn't tested for a second unstable direction, so a lower way may lie beside it. The polarisation is half the charge that a reversal moves along c, by Berry phases. Those phases, and the images' and the reversed state's energies, are at (¼, ¼, ¼). The steepest slope is the field along c at which the band's own path would run downhill throughout. Nothing is relaxed in a field, so it only estimates the intrinsic coercive field. Real films switch by nuclei and moving walls, at lower fields. The free path holds no atoms, and its barrier depends on the cell's size. It was searched with PET-MAD, on which its way between the saddles rests. The other methods have only the saddle that is highest in the main one.", "known_errors": ["The checks against measurements give mean differences, for r²SCAN+rVV10 unless another method is named. Our marks were set beforehand. A value's is in brackets, and changes between compositions or stresses have to be within 50% of their size, with 80% going the right way.", "The polarisation, against the remanent one of AlScN, AlBN, AlYN, AlGdN, GaScN and ZnMgO films: 7% off on 15 values (mark 10%); the changes are 37% off; 6 of 6 go the right way. This met our marks.", "The steepest slope of a uniform reversal's energy against its polarisation, in stress-free cells, against alloy films' coercive fields: 4.0 times as large on 9 values (mark 50%). This missed our marks. In clamped AlScN it's 6 times. Films switch by nuclei and moving walls.", "That slope's relative changes, against those of coercive fields: the changes are 39% off; 12 of 14 go the right way. This met our marks.", "Barriers have no measured values. Other dopants weren't checked, nor the effects of vacancies.", "VASP's r²SCAN+rVV10 differs by 1% on 6 barriers (of 228 meV per formula unit on average).", "In undoped crystals, on 24 barriers (of 409 meV per formula unit on average), the differences from the RPA are 3% for r²SCAN+rVV10, 4% for r²SCAN, 8% for PBEsol, 4% for LDA and 2% for HSE06.", "The free path is searched twice, the second time harder, and the lower sound one is kept. ", "Our DFT code warns that the Berry phases' mesh is coarse, but 2×2×4 k-points changed 7 polarisations by 0.2% at most.", "Another quasi-random arrangement of the dopants changed 12 uniform barriers by 4% on average, and 19 meV per formula unit at most."], "starting_state": {"r²SCAN+rVV10": {"a_A": 3.123, "c_A": 4.979, "c_over_a": 1.594, "mean_u": 0.3966, "least_and_most_buckling_of_a_column_A": [0.01, 0.64], "volume_per_cation_site_A3": 21.03, "by_element": {"Al": {"coordination": 3.9, "bond_A": 1.883, "bader_charge_e": 2.5}, "N": {"coordination": 3.9, "bond_A": 1.883, "bader_charge_e": -2.5}}}, "gap_eV": {"r²SCAN+rVV10": 1.9, "HSE06": 2.74}}, "uniform_reversal": {"by the layered hexagonal structure": {"motion": "Each buckled layer flattens, and buckles the other way.", "barrier_meV_per_formula_unit": {"r²SCAN+rVV10": 140.4, "r²SCAN": 150.0, "PBEsol": 117.4, "LDA": 114.8, "HSE06": 142.3}, "polarisation_uC_per_cm2": {"r²SCAN+rVV10": 116.1, "r²SCAN": 115.9, "PBEsol": 114.8, "LDA": 116.6}, "steepest_slope_as_a_field_there_and_back_MV_per_cm": {"r²SCAN+rVV10": [26.4, 26.4], "r²SCAN": [27.8, 27.4], "PBEsol": [22.1, 22.1], "LDA": [22.8, 22.8]}, "reversed_state's_energy_meV_per_formula_unit": {"r²SCAN+rVV10": -0.1, "r²SCAN": -0.1, "PBEsol": -0.1, "LDA": -0.1}, "r²SCAN+rVV10": {"anions'_mean_travel_against_the_cations_A": 1.067, "effective_charge_of_an_anion_over_that_travel_e": -2.98, "images": {"charge_switched_uC_per_cm2": [0.0, 6.6, 16.9, 32.3, 54.4, 83.2, 113.7, 148.7, 177.5, 199.6, 215.2, 225.6, 232.1], "energy_meV_per_formula_unit": [0.0, 12.9, 48.5, 93.5, 128.0, 140.5, 135.9, 140.5, 128.2, 93.9, 48.4, 12.7, -0.1], "largest_force_left_eV_per_A": 0.04}}, "top": {"r²SCAN+rVV10": {"a_A": 3.271, "c_A": 4.251, "c_over_a": 1.3, "mean_u": 0.5275, "least_and_most_buckling_of_a_column_A": [-0.14, 0.0], "volume_per_cation_site_A3": 19.7, "by_element": {"Al": {"coordination": 4.2, "bond_A": 1.916, "bader_charge_e": 2.52}, "N": {"coordination": 4.2, "bond_A": 1.916, "bader_charge_e": -2.52}}}, "gap_eV": {"r²SCAN+rVV10": 1.92, "HSE06": 2.67}}}}, "lowest_free_path_found": {"search": "PET-MAD relaxed 10 paths, towards 1 reversed state. The one that was kept, by its r²SCAN+rVV10 top, began as the route by the layered hexagonal structure, taken by single columns. It has 19 high summits in PET-MAD, of which r²SCAN+rVV10 refined 1.", "barrier_meV_per_formula_unit": {"r²SCAN+rVV10": 53.3, "r²SCAN": 50.1, "PBEsol": 52.0, "LDA": 54.5, "HSE06": 49.5}, "r²SCAN+rVV10": {"barrier_eV_per_cell": 2.56, "barrier_over_the_lowest_uniform_one": 0.38, "columns_at_the_top": {"under a fifth of the way": 6, "on their way": 1, "over four fifths of the way": 17}}, "top": {"r²SCAN+rVV10": {"a_A": 3.127, "c_A": 5.056, "c_over_a": 1.617, "mean_u": 0.5475, "least_and_most_buckling_of_a_column_A": [-0.7, 0.74], "volume_per_cation_site_A3": 21.4, "by_element": {"Al": {"coordination": 3.8, "bond_A": 1.879, "bader_charge_e": 2.5}, "N": {"coordination": 3.9, "bond_A": 1.879, "bader_charge_e": -2.5}}}, "gap_eV": {"r²SCAN+rVV10": 2.64, "HSE06": 3.52}}}, "changes": {"from": "AlN, stress-free", "the barrier to uniform reversal by the layered hexagonal structure, in meV per formula unit": {"r²SCAN+rVV10": -85.8, "r²SCAN": -84.8, "PBEsol": -77.1, "LDA": -79.3, "HSE06": -81.3, "methods_agree_on_the_sign": "yes"}, "the barrier on the lowest free path found, in meV per formula unit": {"r²SCAN+rVV10": -41.7, "r²SCAN": -41.3, "PBEsol": -40.5, "LDA": -41.5, "HSE06": -42.5, "methods_agree_on_the_sign": "yes"}, "the polarisation that reverses by the layered hexagonal structure, in μC/cm²": {"r²SCAN+rVV10": -18.9, "r²SCAN": -18.8, "PBEsol": -19.0, "LDA": -19.4, "methods_agree_on_the_sign": "yes"}}, "r²SCAN+rVV10_structure_at_the_top_by_the_layered_hexagonal_structure": {"cell_A": [[9.814, 0.0, 0.0], [0.0, 11.333, 0.0], [0.0, 0.0, 8.503]], "fractional_positions": {"Al": "0.9998 0.9990 0.9676; 0.1669 0.2547 0.9864; 0.9965 0.1683 0.2129; 0.9941 0.0023 0.4625; 0.1681 0.2533 0.4437; 0.0042 0.1680 0.7171; 0.1610 0.4122 0.7251; 0.0101 0.4983 0.9907; 0.1694 0.7490 0.9513; 0.9753 0.6568 0.2234; 0.1686 0.9445 0.2238; 0.0080 0.4903 0.4390; 0.1721 0.7465 0.4923; 0.9971 0.6622 0.7050; 0.1655 0.9197 0.7037; 0.3354 0.9983 0.9644; 0.4986 0.2522 0.9659; 0.3364 0.1657 0.2090; 0.5198 0.4068 0.2258; 0.3406 0.0014 0.4656; 0.4974 0.2460 0.4648; 0.3281 0.1688 0.7210; 0.5020 0.4160 0.7032; 0.3286 0.5014 0.9520; 0.4937 0.7464 0.9871; 0.5047 0.9165 0.2112; 0.3252 0.5017 0.4972; 0.4946 0.7463 0.4407; 0.3415 0.6682 0.7253; 0.5007 0.9117 0.7179; 0.6648 0.0010 0.9609; 0.8331 0.2489 0.9591; 0.6693 0.1648 0.2142; 0.8319 0.4131 0.2086; 0.6651 0.9996 0.4690; 0.8340 0.2511 0.4715; 0.6667 0.1677 0.7159; 0.8375 0.4190 0.7215; 0.6650 0.4993 0.9651; 0.8360 0.7495 0.9648; 0.6659 0.6670 0.2101; 0.8291 0.9172 0.2117; 0.6725 0.5031 0.4653; 0.8283 0.7527 0.4656; 0.6630 0.6672 0.7194; 0.8336 0.9163 0.7183", "N": "0.9923 0.0011 0.2312; 0.1680 0.2321 0.2219; 0.0015 0.1670 0.4815; 0.1679 0.4152 0.4936; 0.0037 0.9980 0.7308; 0.1652 0.2476 0.7413; 0.9961 0.1644 0.9803; 0.1723 0.4181 0.9664; 0.9869 0.4992 0.2211; 0.0069 0.6682 0.4584; 0.1671 0.9113 0.4586; 0.9994 0.5055 0.7421; 0.1610 0.7537 0.7240; 0.0082 0.6752 0.0039; 0.1683 0.9110 0.0026; 0.3425 0.0024 0.2335; 0.5031 0.2450 0.2320; 0.3325 0.1666 0.4858; 0.4926 0.4201 0.4587; 0.3294 0.9968 0.7284; 0.4999 0.2546 0.7303; 0.3374 0.1642 0.9760; 0.4919 0.4215 0.0039; 0.5104 0.7548 0.2197; 0.3314 0.6649 0.4859; 0.5005 0.9129 0.4830; 0.3405 0.4983 0.7249; 0.5022 0.7501 0.7411; 0.3269 0.6644 0.9649; 0.5001 0.9180 0.9779; 0.6680 0.0016 0.2319; 0.8307 0.2498 0.2344; 0.6653 0.1670 0.4840; 0.8369 0.4182 0.4861; 0.6662 0.0003 0.7296; 0.8344 0.2496 0.7276; 0.6655 0.1679 0.9778; 0.8308 0.4146 0.9757; 0.6715 0.5009 0.2333; 0.8269 0.7540 0.2339; 0.6644 0.6674 0.4838; 0.8324 0.9173 0.4855; 0.6628 0.4974 0.7289; 0.8371 0.7472 0.7284; 0.6711 0.6642 0.9774; 0.8323 0.9161 0.9761"}}, "run_times": ["one route's r²SCAN+rVV10 relaxations and elastic bands in our DFT code, with starts and steps from PET-MAD (92 atoms): 758 s on 8 vCPUs (Intel Xeon).", "a search for paths with PET-MAD, and its r²SCAN+rVV10 saddles in our DFT code, 2 runs (92 atoms): 2,322 to 4,244 s each on 16 vCPUs (AMD EPYC).", "r²SCAN+rVV10 single points in our DFT code, with a search for lower electronic states and Bader charges (92 atoms): 916 s on 8 vCPUs (Intel Xeon).", "the phases, bands and saddle relaxed again in r²SCAN, in our DFT code, with steps from PET-MAD (92 atoms): 504 s on 8 vCPUs (Intel Xeon).", "r²SCAN single points in our DFT code, with a search for lower electronic states (92 atoms): 132 s on 8 vCPUs (Intel Xeon).", "the phases, bands and saddle relaxed again in PBEsol, in our DFT code, with steps from PET-MAD (92 atoms): 496 s on 8 vCPUs (Intel Xeon).", "PBEsol single points in our DFT code, with a search for lower electronic states (92 atoms): 283 s on 8 vCPUs (Intel Xeon).", "the phases, bands and saddle relaxed again in LDA, in our DFT code, with steps from PET-MAD (92 atoms): 328 s on 8 vCPUs (AMD EPYC).", "LDA single points in our DFT code, with a search for lower electronic states (92 atoms): 256 s on 8 vCPUs (Intel Xeon).", "HSE06 single points in our DFT code, with a search for lower electronic states (92 atoms): 1,064 s on 16 vCPUs (AMD EPYC).", "r²SCAN+rVV10 single points in our DFT code, with a search for lower electronic states and Berry phases (92 atoms): 172 s on 8 vCPUs (Intel Xeon).", "r²SCAN single points in our DFT code, with a search for lower electronic states and Berry phases (92 atoms): 173 s on 8 vCPUs (Intel Xeon).", "PBEsol single points in our DFT code, with a search for lower electronic states and Berry phases (92 atoms): 123 s on 8 vCPUs (Intel Xeon).", "LDA single points in our DFT code, with a search for lower electronic states and Berry phases (92 atoms): 138 s on 8 vCPUs (Intel Xeon)."]}